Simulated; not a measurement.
{"formula": "BeSnP2", "space_group": "I-42d", "property": "point defect", "of": {"defect": "interstitial Sn"}, "method": {"name": "r²SCAN supercell at one k-point, searched from several starting structures in PBEsol, corrected for its size, and set against HSE06's band edges", "program": "VASP 6.6.1, with our DFT code for the band edges and the permittivity, and pydefect 0.10.1 for the correction", "known_error": "This sort of defect wasn't checked systematically, but donors' levels deeper than 0.1 eV were 0.4 eV from measured ones on average, and anion vacancies' 0.6 eV; formation energies were 0.5 eV off for Schottky and Frenkel pairs, nearly all in halides, and a like calculation of neutral oxygen vacancies was 0.8 eV off."}, "notes": ["Charges from +4 to 0 were calculated, in a supercell of 48 atoms whose images lie 10.1 Å apart. There, at one mean-value k-point, away from Γ, VASP relaxed 41 defect structures with PBEsol, and then, with r²SCAN, the best at each charge that the defect held. A relaxation stops, often at its first step in the second functional, once it is predicted to gain under 4 meV more in the first or 8 meV in the second, and that gain is counted. One that runs out of steps may have up to 50 meV left. The size correction (after Kumagai and Oba) uses a static permittivity of 11.7 to 11.8 by axis.", "The remaining notes are on the crystal's structure and ground state.", "The gap in r²SCAN is typically 20 to 30% too narrow, by our tests."], "values": {"host_band_gap_eV": 1.64, "stable_charges": [3, 2, 0], "further_charges_may_be_stable": true, "transition_levels": [{"charges": "+3/+2", "above_valence_band_eV": 0.42, "below_conduction_band_eV": 1.22}, {"charges": "+2/0", "above_valence_band_eV": 0.63, "below_conduction_band_eV": 1.01}], "formation_energy_with_fermi_level_at_valence_band_top_eV": {"+4": 2.95, "+3": 2.71, "+2": 3.13, "+1": 4.16, "0": 4.4}, "formation_energy_with_fermi_level_in_mid_gap_eV": 4.4, "growth_for_these_energies": {"favours_the_defect": "most", "chemical_potentials_from_elements_at_0_K_eV": {"Sn": 0.0}, "in_equilibrium_with": ["elemental Sn"]}, "unpaired_electrons": {"+3": 1, "+2": 0, "0": 0}}, "structure": {"cell": {"a": 5.408, "c": 10.874}, "sites": [["Be", "4a", 0, 0, 0], ["Sn", "4b", 0, 0, 0.5], ["P", "8d", 0.1986, 0.25, 0.125]], "relaxed_in": "r²SCAN", "starting_structure": "a calculated one from the Materials Project"}, "ground_state": {"method": "r²SCAN", "program": "our DFT code", "energy_above_hull_meV_per_atom": 5, "magnetic_order": "none"}, "notes_on_the_results": {"notes": ["Aligned by the mean electrostatic potential, HSE06's valence-band top lies 0.28 eV below r²SCAN's, and its conduction-band bottom 0.14 eV above r²SCAN's, whose gap is 1.21 eV with the supercell's settings. These values leave out spin–orbit coupling, which narrows the ground state's gap by 0.03 eV. Unless it is said below, a deep level stays put while those edges move, so its depth changes by that edge's shift.", "The level (+2/0) takes more than one electron at once (negative U), and there the charge +1 lies 0.40 eV higher.", "At a charge of +2, it has 4 P at 2.48 to 2.56 Å and 1 Be at 2.73 Å, and one Be atom has moved 2.9 Å away from it. At a charge of +3, with one unpaired electron and 39% of the atoms' spin on one Be, it has 4 P at 2.48 to 2.54 Å and 1 Be at 2.74 Å, and one Be atom has moved 2.8 Å away from it. At a charge of 0, it has 2 Be at 2.41 to 2.63 Å, 1 P at 2.53 Å and 2 Sn at 2.71 Å, and one P atom has moved 2.5 Å away from it.", "These energies put the crystal 5 meV per atom above its competing phases of other formulas, which is within the functional's error, so it is taken as level with them, which narrows the chemical potentials' range or fixes them.", "At a charge of +1 the defect can capture a hole from the valence-band top, which frees 1.03 eV. Its luminescence isn't settled, since the runs of the two charges have the added atom or a neighbour in quite different places, which may be other forms, or only other sites of the same kind, so these numbers are only for information. The atoms then move, and give 0.83 eV to phonons, so the emission peaks at 0.20 eV. By the forces that set off that motion, the phonons' mean energy is 20 meV, and so the Huang–Rhys factor is 41. That makes the band 0.31 eV wide at half its height in the cold, and 0.50 eV at 300 K. The two states' parabolas cross 0.01 eV up, which is the classical barrier to capture without light. Any error in HSE06's gap passes into these energies. This capture is at the level (+2/+1), 1.03 eV above the valence-band top and 0.61 eV below the conduction-band bottom. That isn't among the levels above, since the state at a charge of +1 misses being stable by 0.40 eV where it comes nearest. In that state, with one unpaired electron and 65% of the atoms' spin on two P, one Sn and one Be, it has 4 P at 2.48 to 2.66 Å and 1 Be at 2.51 Å, and one Be atom has moved 2.7 Å away from it.", "No run was made at a negative charge, since the search stops where PBEsol shows no level of the defect's own for more electrons, so such a state isn't ruled out. At charges of +4, +2 and 0, eleven of the structures began with this Sn exchanged with a nearby Be, or in a further void, between cations. Low-lying results were relaxed at neighbouring charges too. The promising ones were relaxed with r²SCAN too, and were to count only where they lay over 0.05 eV below the best other structure. In VASP's runs with r²SCAN, those led to a lower structure than the rest of the search did, by 0.45 eV at +2 and 0.12 eV at +1. At +2 and +1 this Sn has taken the place of one Be, and lies 0.21 Å from that site. So the defect is there really Sn on Be's site, with an interstitial Be 2.51 to 2.73 Å away. At +2 that Be has 1 Be at 1.96 Å, 3 P at 2.19 to 2.29 Å and 2 Sn at 2.44 to 2.73 Å. No barrier between the forms was calculated, so a higher one may persist, with other levels. Once this Sn has the site of one Be, and that atom lies about 4.2 Å away or more, the two are taken as separate defects, and aren't counted here. In PBEsol such a pair lies below the structure that is counted, by about 0.4 eV at +4, with the Be 5.2 Å away. So there, and perhaps at other charges, the defect is only metastable. Once it has parted, its energies, levels and stable charges would be those two defects', and not these.", "The size correction reaches 3.7 eV, so the energy at a charge of +4 and +3 is less sure. Each charge's spin was chosen at a k-point that splits degenerate levels, and in PBEsol unless another came close there, so a higher one may be the true one. Only its likeliest places were calculated, so a lower one may have been missed. At a charge of +3 and 0 it has pushed one Be so far that it may have taken that atom's site, and left that atom as the interstitial. The two may then cost less apart. Only the nearest neighbours are listed, so longer bonds may be left out."]}, "run_times": {"this_property": ["Our DFT code, r²SCAN single point (8 atoms, 75 k-points): 6 s on 4 vCPUs (Intel Xeon Platinum 8488C).", "Our DFT code, HSE06 single point with band energies (8 atoms, 5×5×5 k-mesh, bands at 3 k-points): 62 s on 16 vCPUs (AMD EPYC).", "Our DFT code, r²SCAN single point with band energies (8 atoms, 147 k-points, bands at 4 k-points): 7 s on 4 vCPUs (AMD EPYC).", "Our DFT code, r²SCAN DFPT Γ-point phonons, permittivity and Born charges with their ground state (8 atoms, 147 k-points, 8×8×8 k-mesh for the density and further k-points of its own for the field's response): 29 s on 16 vCPUs (AMD EPYC).", "pydefect, finite-size charge corrections, 36 runs: 2 to 4 s each on 4 vCPUs, summing to 93 s.", "Its runs, timed or not, include those on the perfect crystal, and any on an element, but not those behind its hull of competing phases."]}}